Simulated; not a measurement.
{"formula": "RuAs2", "space_group": "Pnnm", "property": "refractive index and optical absorption", "method": {"name": "r²SCAN by independent particles, moved to HSE06's gap, without excitons, local fields, phonons or spin–orbit coupling", "program": "dft", "known_error": "In our tests on 54 crystals with direct gaps over 1.2 eV, it missed the refractive index measured below the gap by 3% on average, while Abbe numbers were about a quarter too high, and absorption near the edge was often only half the measured."}, "notes": ["The onsets share the error of HSE06's gap. In our tests on 13 compounds of Ru, Rh or Os without moments, to which it gave under 2.3 eV, HSE06's gap was always wider than the measured one, by 0.35 eV on average.", "Coordinates of k are in the reciprocal axes of the conventional cell."], "caution": "Some of these results are doubtful; see the notes after them.", "structure": {"cell": {"a": 5.435, "b": 6.202, "c": 3.001}, "sites": [["Ru", "2a", 0, 0, 0], ["As", "4g", 0.1708, 0.3667, 0]], "relaxed_in": "r²SCAN", "starting_structure": "a measured one from the Crystallography Open Database"}, "values": {"refractive_index_at_long_wavelengths": 4.11, "electronic_permittivity": 16.9, "refractive_index_at_589_nm": 4.99, "refractive_index_at_589_nm_by_polarisation": {"along a": 5.02, "along b": 5.36, "along c": 4.66}, "birefringence_at_long_wavelengths": 0.568, "birefringence_at_589_nm": 0.692, "abbe_number": null, "onset_of_direct_absorption_at_1_per_μm_eV": 1.57, "onset_above_band_gap_eV": 0.61, "onset_of_direct_absorption_at_10_per_μm_eV": 1.93, "direct_absorption_at_589_nm_per_μm": 25, "efficiency_of_an_ideal_solar_cell_0.5_μm_thick_by_direct_absorption_percent": 15.8}, "ground_state": {"method": "r²SCAN", "program": "dft", "energy_above_hull_meV_per_atom": 0, "magnetic_order": "none"}, "notes_on_the_results": {"notes": ["Every transition is moved up by 0.61 eV, which makes the least direct gap 1.56 eV, as in HSE06. The band gap in HSE06 is 0.95 eV, and without phonons nothing is absorbed between the two.", "The transition across r²SCAN's least direct gap, at a point near k = (0, 0.24, 0.25), is weak: its Kane energy 2|p|²/m is 0.32 eV, as a mean over polarisations (0.00 along a, 0.95 along b and 0.01 along c). The first transition at that point whose mean Kane energy is 1 eV or more lies 1.57 eV higher.", "Some polarisation reaches 1 per μm at 1.56 eV, and at 1.79 eV all of them do, a spread of 0.23 eV. By axis, it is first reached at 1.77 eV along a, 1.56 eV along b and 1.79 eV along c.", "Up to 9 eV, the mean ε₂, smoothed, has a peak of 31 at 4.4 eV.", "Light of 589 nm lies above the direct gap, so the index there is the real part of a complex one, which we haven't tested and which can change fast with the wavelength. The mean index doesn't rise from 656 nm to 486, where it is 5.14 and 4.63, so it has no Abbe number.", "Sunlight (AM1.5G) offers 50.7 mA/cm² above the band gap of 0.95 eV, of which a film 500 nm thick on a mirror, with no reflection at its front, absorbs 26.3. With only the radiative loss of a perfect absorber with that gap, a film's efficiency would be 15.8%. That counts only direct absorption. With so indirect a gap a real film also absorbs with a phonon's help, as silicon does, and could be far more efficient.", "The remaining notes are on the crystal's structure and ground state.", "At its size, the gap in r²SCAN is typically 20 to 40% too narrow, by our tests, and can be under half the real one."]}, "run_times": {"this_property": ["HSE06 single point with band energies (6 atoms, 225 k-points, bands at 8 k-points): 83 s on 16 vCPUs (AMD EPYC).", "r²SCAN single point with independent-particle optics, 2 runs (6 atoms, 320 k-points): 14 s (1 k-point for the optics, 19 empty bands) and 3.5 min (32 empty bands) on 4 vCPUs.", "Together these used 37 vCPU-minutes."]}}